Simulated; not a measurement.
{"formula": "Na2Li(NH2)3", "space_group": "P4_2/m", "property": "point defect", "of": {"defect": "Tb on Na's site", "site": ["Na", "2a", 0, 0, 0]}, "method": {"name": "HSE06 supercell at one k-point, with the atoms held where r²SCAN left them after a search in PBEsol, and corrected for its size, with the 4f electrons of Tb held in the core, as many as Tb³⁺ has", "program": "VASP 6.6.1, with our DFT code for the band gap and the permittivities, and pydefect 0.10.1 for the correction", "known_error": "This sort of defect wasn't checked systematically, but donors' levels deeper than 0.1 eV were 0.3 eV from measured ones on average, and anion vacancies' 0.5 eV; any level at which the 4f shell of Tb gains or loses an electron is missing, and so is any charge that needs one."}, "notes": ["Charges from +2 to 0 were calculated, in a supercell of 96 atoms whose images lie 8.8 Å apart. There, at one mean-value k-point, away from Γ, VASP relaxed twelve defect structures with PBEsol, and then, with r²SCAN, the best at each charge that the defect held. A relaxation stops, often at its first step in the second functional, once it is predicted to gain under 4 meV more in the first or 8 meV in the second, and that gain is counted. One that runs out of steps may have up to 50 meV left. The size correction (after Kumagai and Oba) uses a static permittivity of 14.7 to 16.1 by axis. Of three sites it is on the one that is lowest at a charge of +2, by 0.02 and 0.08 eV in PBEsol. Its other charges were started only there, and on another site its levels may differ.", "Only the nearest neighbours are listed, so longer bonds may be left out.", "The remaining notes are on the crystal's structure and ground state.", "The gap in r²SCAN is typically 20 to 30% too narrow, by our tests."], "caution": "Some of these results are doubtful; see the notes after them.", "values": {"host_band_gap_eV": 3.99, "stable_charges": [2, 1, 0], "further_charges_may_be_stable": true, "transition_levels": [{"charges": "+2/+1", "above_valence_band_eV": 3.88, "below_conduction_band_eV": 0.11, "kind": "shallow donor"}, {"charges": "+1/0", "above_valence_band_eV": 3.96, "below_conduction_band_eV": 0.03, "kind": "shallow donor"}]}, "structure": {"cell": {"a": 6.2, "c": 10.866}, "sites": [["Na", "2a", 0, 0, 0], ["Na", "2f", 0.5, 0.5, 0.25], ["Na", "4i", 0, 0.5, 0.1425], ["Li", "4j", 0.3578, 0.3473, 0], ["N", "4j", 0.2742, 0.6607, 0], ["N", "8k", 0.2015, 0.7236, 0.3389], ["H", "8k", 0.0557, 0.6554, 0.3586], ["H", "8k", 0.1652, 0.1627, 0.2266], ["H", "8k", 0.2432, 0.3082, 0.4263]], "relaxed_in": "r²SCAN", "starting_structure": "a calculated one from the Materials Project"}, "ground_state": {"method": "r²SCAN", "program": "our DFT code", "energy_above_hull_meV_per_atom": 0, "magnetic_order": "none"}, "notes_on_the_results": {"notes": ["VASP then ran HSE06 on two of the defect's structures and on the perfect cell, with the atoms held. Those are the states that were stable in r²SCAN or might become so, and the hybrid hasn't tested any other charge. The valence-band top is the perfect cell's highest level, moved by r²SCAN's step from its k-point to the true top, and the gap of 4.0 eV is HSE06's by our DFT code.", "As the Fermi level rises through the gap, the defect's charge goes from +2 to +1, then 0. (+2/+1) is shallow: no deeper state of its electron was found, and a hydrogen-like model with a calculated band mass of 0.47 free-electron masses binds it by roughly 0.11 eV. (+1/0) is shallow: no deeper state of its electron was found, and a hydrogen-like model with a calculated band mass of 0.47 free-electron masses binds it by roughly 0.026 eV. No negative state was found to be stable in the gap.", "Counting from the valence-band top, the study from r²SCAN's energies, in the same gap, has (+2/+1) shallow, about 0.11 eV from the conduction-band bottom by a hydrogen-like model; (+1/0) shallow, about 0.026 eV from the conduction-band bottom by a hydrogen-like model.", "At a charge of +2, it has 6 N at 2.45 to 2.48 Å, 16 H at 2.76 to 3.31 Å, 2 Li at 3.16 Å and 4 Na at 3.59 Å, where Na had 16 H at 2.56 to 3.30 Å, 6 N at 2.70 to 2.75 Å, 2 Li at 3.09 Å and 4 Na at 3.47 Å.", "In HSE06 some of the charge is in a band at a charge of +1, so that state is left out.", "The 4f electrons of Tb are held in the core, so any band edge, level or trapping that they would bring is left out. No run was made at a negative charge, since the search stops where PBEsol shows no level of the defect's own for more electrons, so such a state isn't ruled out.", "These further numbers aren't settled. A state at a charge of +1 isn't counted, since some of the charge is in a band. If it is counted, then by HSE06's own states, at +2 and +1, (+2/+1) lies 0.03 eV inside the conduction band. The energy of so spread an electron depends on the cell. At its one k-point, the perfect crystal's lowest empty level lies 0.55 eV above the conduction-band bottom, and the electron gains up to 0.16 eV by exchange with itself.", "A shallow level's depth isn't the hybrid's own, since the model takes its mass and permittivity from the study in r²SCAN. HSE06 often makes so wide a gap too narrow, by a few tenths of an eV or, in the widest, by over 2 eV, so levels may lie further from one edge or both than is given, and one just inside the true gap may be missed."]}, "run_times": {"this_property": ["Our DFT code, r²SCAN single point (48 atoms, 36 k-points): 14 s on 4 vCPUs (Intel Xeon).", "Our DFT code, HSE06 single point with band energies (48 atoms, 18 k-points, bands at 1 k-point): 89 s on 16 vCPUs (Intel Xeon).", "Our DFT code, r²SCAN single point with band energies (48 atoms, 75 k-points, bands at 4 k-points): 7 s on 16 vCPUs (Intel Xeon).", "Our DFT code, r²SCAN DFPT Γ-point phonons, permittivity and Born charges with their ground state (48 atoms, 36 k-points, further k-points of its own for the field's response): 76 s on 16 vCPUs (AMD EPYC).", "pydefect, finite-size charge corrections, 10 runs: 2 s each on 4 vCPUs, summing to 20 s.", "Its runs, timed or not, include those on the perfect crystal, and the semilocal search for the defect's structures."]}}